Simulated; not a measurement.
{"film": "amorphous In–Ga–Zn oxide (In:Ga:Zn = 3:1:2)", "defect": "one added H", "method": "Plane-wave PAW DFT in VASP 6.6.1, with the potentials In_d, Ga_d_GW, Zn, O and H, at 450 eV, in a periodic amorphous cell of about 72 metal atoms, made self-consistent at the one k-point (¼, ¼, ¼). Each run begins with a rough one in PBEsol, which in a charged cell gives a BRMIX warning, as it starts from neutral atoms. Every run is a single point at a structure that r²SCAN relaxed in our DFT code, in a cell that a learned potential had quenched. A defect's structure is a minimum from a search about one site. It needn't be the lowest there, nor its charge the stable one. The cell has one defect for about 100 O, and a uniform background cancels any charge. Its O are matched to the perfect film's by the least movement, which also names any vacant site, and a distance from the defect is from the nearest of that site and its H. The O K edge is the absorption of X-rays by one O's 1s electron, in the dipole approximation, as the mean of three polarisations. The cell is made self-consistent, without spin, with a whole 1s electron or half of one taken from that O and from the cell, in the meta-GGA r²SCAN or LAK. With that density held, the empty levels are found at four special k-points. A line's energy is its level, plus the cost in total energy of the whole hole in the same functional, plus one constant for each method, which puts crystalline ZnO's highest peak at 537.6 eV, the median of seven published spectra, which span 1.1 eV. Lines are Gaussians, 1 eV wide at half height, and there are no vibrations or excitations of a second electron. Everything is for 528 to 548 eV. The edge is where the cross-section first reaches 0.25 Mb, the mean energy is weighted by it, and a peak is a maximum that stands out by 3% of the highest. An initial-state shift is the depth of r²SCAN's 1s level with no hole, less the mean in the perfect cell. For that, the levels of the half of the atoms that lie furthest from the defect are aligned with the perfect cell's. The O is the hydroxyl's, or at a vacancy the one within 4 Å whose level the vacancy changes most, up or down. It's compared with the O at the same site of the perfect film. A film's spectrum would be the mean over all its O. The initial-state shifts aren't corrected for the charged defect's periodic images or background. In, Ga and Zn count as bonded to O within 2.65, 2.35 and 2.5 Å, and to H within 2.45, 2.2 and 2.25, and H to O within 1.3.", "film's_making": "The film is modelled by 7 cubic, periodic and stoichiometric cells of 168 atoms, with no surface and no hydrogen of their own. A learned potential cooled each from a melt, at 10 K/ps from 1,900 to 700 K, at no pressure. 1 more of this film's cells was dropped for beginning to crystallise. r²SCAN relaxed the cells to zero pressure, though a cube keeps a shear stress of about 1 GPa, and aged them: it put a vacancy (neutral, and +2) or a proton at each O, or a hydride beside each metal atom, relaxed, undid that and relaxed again, and kept any form that was over 0.04 eV lower with no O–O or metal–metal bond. A wider search can still find lower ones. A sputtered or ALD film isn't made so, and its structure may differ.", "known_errors": "At three sites in r²SCAN with a whole hole, a 3×3×3 mesh in place of the four k-points changed the cross-section by 1% on average, and moved the edge and peaks by at most 0.1 eV, though a faint peak can come or go. No larger cell was tried, and no second code has repeated a spectrum.", "lab_check": "Six measured peaks of crystalline β-Ga₂O₃, In₂O₃ and Mg(OH)₂ were compared with our nearest ones. On the scale that we had fixed beforehand, from the highest peaks of ZnO and MgO, r²SCAN's with a whole hole were 1.0 eV off on average, or 30% of the peaks' spacing, which misses our bar of 15%. That matched different peaks of MgO, so after seeing the spectra we set the scale here on ZnO alone. On it the miss is 0.5 eV (15%) with a whole hole in either functional, which is no fresh test. Half a hole does as well on the oxides, but gives no separate first peak in the hydroxide. The heights weren't checked, and we found no measured spectrum of a film like these or of a defect.", "series": "O K edges: added H atoms in amorphous In–Ga–Zn oxide (In:Ga:Zn = 3:1:2)", "cell": {"name": "cell 5, site 86", "atoms_with_no_defect": "In36 Ga12 Zn24 O96", "side_Å": 13.01, "film's_density_g/cm³": 6.19}, "charge": "+1", "hydrogen_is": "a hydroxyl", "atoms_within_4_Å_of_the_defect_or_described_below,_by_their_numbers_in_this_cell,_xyz_in_Å": "H 168: 0.00 0.00 0.00; O 123: 0.75 0.41 -0.44; O 73: -1.56 -1.85 -0.68; Ga 46: -2.52 -0.28 -0.96; O 147: 1.39 0.56 2.31; In 29: 1.79 1.99 0.70; In 32: 2.30 -1.26 -1.08; In 2: 0.38 1.42 -2.43; Zn 59: 0.95 -1.58 2.18; O 154: -1.63 0.56 -2.30; O 153: -2.85 0.42 0.67; O 90: 2.25 -1.97 0.90; O 86: 2.15 0.18 -2.67; O 158: -0.70 -2.73 2.08; In 3: -2.24 1.97 1.85; Ga 47: -2.11 -2.68 0.86; O 106: 1.10 -2.66 -2.05; O 152: 2.17 2.63 -1.44; O 148: -0.81 3.10 -1.92; Ga 43: -0.04 0.62 3.72; O 124: 0.59 3.63 0.86; O 109: -0.61 2.26 2.98; O 120: 3.83 0.10 -0.36; O 104: -1.73 -0.18 3.56; In 19: -0.94 -3.07 -2.35", "about_this_form": ["The film doesn't go back once this defect is undone, so its changes include a lasting rearrangement."], "O": "atom 123", "is": "a hydroxyl's O", "neighbours_(and_how_many_O_each_metal_has)": "In at 2.21 Å (5 O), In at 2.26 Å (6 O), In at 2.37 Å (6 O); H at 0.966 Å", "from_the_defect_Å": 0.97, "in_the_perfect_film": "Ga at 1.93 Å (4 O), In at 2.23 Å (5 O), In at 2.24 Å (6 O), In at 2.31 Å (5 O)", "moved_from_there_Å": 0.34, "initial-state_shift_in_r²SCAN_eV": 1.29, "of_which_the_change_from_the_perfect_film_eV": 0.68, "absorption_in_the_perfect_film": {"cross-section_in_Mb_at_every_0.5_eV_from_528_eV": {"r²SCAN, whole hole": "0.00 0.00 0.00 0.00 0.00 0.00 0.01 0.07 0.22 0.50 0.90 1.13 1.04 0.93 0.95 0.90 0.77 0.63 0.61 0.68 0.74 0.77 0.78 0.74 0.67 0.62 0.50 0.37 0.31 0.29 0.28 0.26 0.25 0.27 0.29 0.30 0.30 0.30 0.31 0.32 0.31", "r²SCAN, half a hole": "0.00 0.00 0.00 0.00 0.00 0.02 0.06 0.14 0.28 0.52 0.83 1.00 0.97 0.97 1.03 1.04 0.90 0.75 0.76 0.88 0.97 0.99 0.97 0.95 0.95 0.82 0.62 0.48 0.43 0.40 0.35 0.31 0.32 0.34 0.34 0.34 0.34 0.35 0.36 0.35 0.34", "LAK, whole hole": "0.00 0.00 0.00 0.00 0.00 0.00 0.02 0.08 0.24 0.54 0.90 1.09 1.00 0.92 0.93 0.86 0.73 0.62 0.60 0.65 0.70 0.72 0.74 0.72 0.66 0.61 0.49 0.37 0.31 0.29 0.28 0.26 0.25 0.26 0.29 0.30 0.29 0.29 0.31 0.31 0.30"}, "peaks_in_eV_(and_Mb)": {"r²SCAN, whole hole": "533.5 (1.14), 539.0 (0.78)", "r²SCAN, half a hole": "533.6 (1.01), 535.2 (1.05), 538.6 (0.99)", "LAK, whole hole": "533.5 (1.09), 539.1 (0.75)"}, "edge_eV": {"r²SCAN, whole hole": 532.08, "r²SCAN, half a hole": 531.91, "LAK, whole hole": 532.03}, "mean_energy_eV": {"r²SCAN, whole hole": 538.17, "r²SCAN, half a hole": 538.41, "LAK, whole hole": 538.16}}, "absorption_with_the_defect": {"cross-section_in_Mb_at_every_0.5_eV_from_528_eV": {"r²SCAN, whole hole": "0.00 0.00 0.00 0.00 0.00 0.00 0.00 0.00 0.02 0.07 0.19 0.46 0.89 1.27 1.35 1.15 0.86 0.74 0.71 0.69 0.67 0.66 0.61 0.61 0.64 0.70 0.72 0.67 0.60 0.52 0.49 0.53 0.57 0.48 0.38 0.39 0.41 0.37 0.32 0.30 0.30", "r²SCAN, half a hole": "0.00 0.00 0.00 0.00 0.00 0.00 0.00 0.00 0.02 0.06 0.13 0.27 0.51 0.82 1.07 1.11 0.99 0.89 0.81 0.77 0.78 0.80 0.81 0.79 0.79 0.82 0.87 0.86 0.74 0.60 0.58 0.66 0.69 0.57 0.53 0.55 0.50 0.43 0.38 0.36 0.37", "LAK, whole hole": "0.00 0.00 0.00 0.00 0.00 0.00 0.00 0.00 0.03 0.11 0.26 0.56 0.94 1.20 1.27 1.12 0.85 0.72 0.71 0.69 0.66 0.63 0.57 0.56 0.59 0.65 0.70 0.66 0.59 0.53 0.47 0.49 0.54 0.50 0.40 0.37 0.40 0.37 0.33 0.30 0.29"}, "peaks_in_eV_(and_Mb)": {"r²SCAN, whole hole": "534.8 (1.37), 540.9 (0.72), 543.9 (0.57), 545.9 (0.42)", "r²SCAN, half a hole": "535.3 (1.12), 541.2 (0.88), 543.8 (0.70)", "LAK, whole hole": "534.9 (1.28), 541.0 (0.70), 544.1 (0.54)"}, "edge_eV": {"r²SCAN, whole hole": 533.15, "r²SCAN, half a hole": 533.44, "LAK, whole hole": 532.97}, "mean_energy_eV": {"r²SCAN, whole hole": 539.2, "r²SCAN, half a hole": 539.84, "LAK, whole hole": 539.13}}, "change_from_the_perfect_film_eV": {"edge": {"r²SCAN, whole hole": 1.07, "r²SCAN, half a hole": 1.54, "LAK, whole hole": 0.94}, "mean energy": {"r²SCAN, whole hole": 1.02, "r²SCAN, half a hole": 1.43, "LAK, whole hole": 0.97}}, "run_times": ["r²SCAN ground state, with core levels and field gradients, in VASP, 2 runs (168 to 169 atoms): 627 to 633 s each on 16 vCPUs (AMD EPYC).", "r²SCAN single point with a core hole, and its absorption at that density, in VASP, 2 runs (168 to 169 atoms): 2,425 to 3,103 s each on 16 vCPUs (AMD EPYC, Intel Xeon).", "r²SCAN single point with half a core hole, and its absorption at that density, in VASP, 2 runs (168 to 169 atoms): 2,286 to 2,448 s each on 16 vCPUs (AMD EPYC, Intel Xeon).", "LAK single point with a core hole, and its absorption at that density, in VASP, 2 runs (168 to 169 atoms): 2,934 to 3,582 s each on 16 vCPUs (Intel Xeon).", "LAK ground state, with core levels and field gradients, in VASP, 2 runs (168 to 169 atoms): 563 to 633 s each on 16 vCPUs (AMD EPYC, Intel Xeon)."]}